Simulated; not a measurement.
{"formula": "TlFeMo2O8", "space_group": "Pnma", "property": "magnetic ground state among collinear orders", "method": {"name": "r²SCAN+U (U = 2.5 eV on Fe and 2.7 eV on Mo)", "program": "dft", "known_error": "On oxides and halides with a U in our tests, it told rightly whether a magnet has a net moment or is an antiferromagnet in 158 of 184, missed measured ordered moments by 0.3 μB on average, and gave an order to 10 of 11 that really have none. Its competing phases and elements may have used any of our builds. Put on one zero, their energies agreed within 0.13 meV per atom in nine of ten, but about one magnetic run in fifty ended in another state."}, "notes": ["The moments are spins alone, and a site's is that within a sphere whose radius is about 0.4 of its atom's shortest bond.", "A label such as O2 counts that element's sites, in the structure's order.", "The values with spin–orbit coupling rest on a further run, with no atom moved and the spins started along c. All the others leave it out.", "In our tests on oxides, the gap in r²SCAN with a U missed measured ones by 0.5 eV on average, and was about as often too wide as too narrow."], "caution": "Some of these results are doubtful; see the notes after them.", "structure": {"cell": {"a": 14.893, "b": 5.7, "c": 8.906}, "sites": [["Tl", "4c", 0.1189, 0.25, 0.0706], ["Fe", "4c", 0.3788, 0.25, 0.1827], ["Mo", "4c", 0.2203, 0.25, 0.4937], ["Mo", "4c", 0.471, 0.25, 0.7949], ["O", "4c", 0.1319, 0.25, 0.3691], ["O", "4c", 0.3198, 0.25, 0.3827], ["O", "4c", 0.3755, 0.25, 0.6838], ["O", "4c", 0.442, 0.25, 0.9868], ["O", "8d", 0.0363, 0.5011, 0.7551], ["O", "8d", 0.2094, 0.5103, 0.6045]], "relaxed_in": "r²SCAN+U (U = 2.5 eV on Fe and 2.7 eV on Mo)", "starting_structure": "a calculated one from the Materials Project"}, "values": {"magnetic_order": "antiferromagnetic", "kind_of_order_is_decided_in_this_method": true, "net_moment_μB_per_formula_unit": 0.0, "site_moments_μB": {"Fe": [4.03, -4.03], "O2": [0.06, -0.06], "O4": [0.05, -0.05], "O5": [0.06, -0.06], "O6": [0.06, -0.06]}, "with_spin_orbit": {"sizes_of_spin_moments_μB": {"Fe": 4.03}}, "without_it_on_the_same_k_points": {"sizes_of_spin_moments_μB": {"Fe": 4.03}}, "list_of_orders": [{"order": "the ground state's order (spins opposed in all of the Fe–Fe pairs at 5.64 Å, none at 5.70 Å and all at 6.53 Å)", "energy_meV_per_magnetic_atom": -2.6}, {"order": "spins opposed in half of the Fe–Fe pairs at 5.64 Å, all at 5.70 Å and half at 6.53 Å", "energy_meV_per_magnetic_atom": -2.2}, {"order": "spins opposed in all of the Fe–Fe pairs at 5.64 Å, none at 5.70 Å and half at 6.53 Å", "energy_meV_per_magnetic_atom": -1.8}, {"order": "spins opposed in none of the Fe–Fe pairs at 5.64 Å, none at 5.70 Å and all at 6.53 Å", "energy_meV_per_magnetic_atom": -1.6}, {"order": "parallel spins", "energy_meV_per_magnetic_atom": 0}]}, "ground_state": {"method": "r²SCAN+U", "program": "dft", "energy_above_hull_meV_per_atom": 0}, "notes_on_the_results": {"notes": ["By their coarse meshes of k-points, the list's energies can be several meV off.", "Spins are opposed in all of the Fe–Fe pairs at 5.63 Å and in none at 5.70 Å. The spins form alternating (100) layers, 3.6 to 3.8 Å apart.", "This is the lowest state found from nine collinear starts. The list's distances and energies, per Fe, are from rougher runs with fewer k-points, on the structure relaxed from parallel spins. With the two compared states relaxed and with the full k-points, this state lies 2.6 meV per Fe below parallel spins. The list leaves out further states, from −1.3 up."]}}